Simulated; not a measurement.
{"formula": "Ti3Mn4Ge4", "space_group": "Immm", "property": "relaxed structure and formation energy", "method": {"name": "r²SCAN", "program": "dft", "known_error": "On magnetic metals in our tests, it missed measured formation enthalpies by 0.08 eV per atom and volumes by 2% on average. Its competing phases and elements may have used any of our builds. Put on one zero, their energies agreed within 0.13 meV per atom in nine of ten, but about one magnetic run in fifty ended in another state."}, "notes": ["A learned potential took the relaxation's first steps, and DFT finished it. No distortion of lower symmetry was looked for, except any that an order of spins or orbitals brings, so the crystal may be unstable against one.", "The hull is built from a list of measured and predicted phases of these elements, in the same method. Most of those were relaxed by a learned potential and then loosely by DFT, which in a few left the potential's cell as it was.", "In our tests the cohesive energies of 22 transition metals missed by 0.4 eV per atom on average, and a compound carries its elements' errors in proportion.", "The states at the Fermi level are averaged over about 0.1 eV.", "A label such as Ti1 counts that element's sites, in the structure's order.", "The formation energy is relative to ω-Ti (lower in r²SCAN than its usual form), antiferromagnetic δ-Mn (lower in r²SCAN than its usual form) and diamond Ge.", "Our list of phases has no other structure of this formula, so none was compared.", "r²SCAN can give a metal moments that are too large, or that the real one lacks, and can choose the wrong order."], "caution": "Some of these results are doubtful; see the notes after them.", "structure": {"cell": {"a": 3.646, "b": 6.996, "c": 13.075}, "sites": [["Ti", "2a", 0, 0, 0], ["Ti", "4j", 0.5, 0, 0.3809], ["Mn", "8l", 0, 0.3, 0.3259], ["Ge", "4h", 0, 0.1948, 0.5], ["Ge", "4i", 0, 0, 0.2266]], "relaxed_in": "r²SCAN", "before_relaxation": {"source": "a calculated one from the Alexandria database", "space_group": "Immm", "cell": {"a": 3.589, "b": 6.986, "c": 12.919}, "sites": [["Ti", "2a", 0, 0, 0], ["Ti", "4j", 0.5, 0, 0.379], ["Mn", "8l", 0, 0.297, 0.3239], ["Ge", "4h", 0, 0.1963, 0.5], ["Ge", "4i", 0, 0, 0.2231]]}}, "values": {"formation_energy_eV_per_atom": -0.376, "energy_above_hull_meV_per_atom": 128, "cohesive_energy_eV_per_atom": 4.24, "band_gap_eV": 0.0, "states_at_fermi_level_per_eV_per_atom": 0.54, "unenhanced_sommerfeld_coefficient_mJ_per_K2_per_mol_of_atoms": 1.28, "density_g_per_cm3": 6.51, "volume_Å3_per_atom": 15.16, "magnetic_order": "ferrimagnetic", "kind_of_order_is_decided_in_this_method": false, "net_moment_μB_per_formula_unit": 9.32, "dimensions_of_bonding": 3, "is_polar": false, "nearest_neighbours_Å": {"Mn–Ge": 2.39, "Ti–Ge": 2.72}, "neighbours": {"Ti1": "6 Ge (4 at 2.81 and 2 at 2.96 Å) and 8 Mn at 3.23 Å", "Ti2": "6 Ge (2 at 2.72 and 4 at 2.76 Å), 6 Mn (4 at 2.87 and 2 at 3.04 Å) and 1 Ti at 3.12 Å", "Mn": "4 Ge (1 at 2.39, 2 at 2.40 and 1 at 2.47 Å), 3 Mn (2 at 2.78 and 1 at 2.80 Å) and 5 Ti (2 at 2.87, 1 at 3.04 and 2 at 3.23 Å)", "Ge1": "2 Mn at 2.39 Å (144° apart), 1 Ge at 2.73 Å and 6 Ti (4 at 2.76 and 2 at 2.81 Å)", "Ge2": "6 Mn (4 at 2.40 and 2 at 2.47 Å) and 3 Ti (2 at 2.72 and 1 at 2.96 Å)"}, "lowest_mixture_of_other_formulas": [{"formula": "TiMnGe", "space_group": "P-62m", "share_of_atoms": 0.818, "formation_energy_eV_per_atom": -0.582, "structure_is_from": "the Materials Project"}, {"formula": "Mn5Ge3", "space_group": "P6_3/mcm", "share_of_atoms": 0.145, "formation_energy_eV_per_atom": -0.193, "structure_is_from": "the Materials Project"}, {"formula": "Ge", "share_of_atoms": 0.036}], "energy_above_that_mixture_meV_per_atom": 128}, "notes_on_the_results": {"notes": ["The magnetic order is undecided, since the lowest states are too close to rank with confidence."]}, "run_times": {"relaxation_and_ground_state": ["The learned potential PET-OMat, first guess at the structure, which DFT may not use (11 atoms): 8 s on 4 vCPUs (Intel Xeon).", "r²SCAN single point, 2 runs (11 atoms, spin-polarised): 39 s (60 k-points) and 72 s (192 k-points, light settings) on 4 vCPUs (Intel Xeon).", "r²SCAN relaxation, 4 runs (spin-polarised): from 52 s (22 atoms, 144 k-points, 6 steps) to 73 s (22 atoms, 112 k-points, 6 steps) on 16 vCPUs (Intel Xeon), summing to 3.9 min.", "r²SCAN single point, 7 runs: from 14 s (11 atoms, 192 k-points, light settings) to 36 s (11 atoms, 192 k-points, spin-polarised, light settings) on 4 vCPUs (Intel Xeon), summing to 3.2 min.", "r²SCAN single point, 20 runs (spin-polarised): from 12 s (11 atoms, 192 k-points, light settings) to 79 s (22 atoms, 384 k-points) on 16 vCPUs, summing to 11 min.", "r²SCAN single point with band energies (11 atoms, 768 k-points, bands at 233 k-points, spin-polarised): 63 s on 16 vCPUs (Intel Xeon).", "Together these used 4.7 vCPU-hours."]}}